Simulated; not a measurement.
{"formula": "La12YMg3", "space_group": "P4/mmm", "property": "electric field gradients and quadrupole couplings", "method": {"name": "r²SCAN", "program": "dft", "known_error": "These runs use the DFT code's usual PAW data, as the ground state did."}, "notes": ["The gradients are for atoms at rest. Vzz is the tensor's principal value of largest size. A coupling is the size of eQVzz/h, for the isotope's tabulated quadrupole moment Q (Stone, IAEA, INDC(NDS)-0833, 2021). A site's number counts its element's sites in the structure's order.", "The gradients are those of the magnetic state, whose order, uneven filling of the orbitals or slight distortion can give a site a gradient or an asymmetry that the structure's symmetry forbids. Where it makes a site's atoms differ, the largest is given. An NQR line leaves out the hyperfine field of that order, which would split it.", "The remaining notes are on the crystal's structure and ground state.", "r²SCAN can give a metal moments that are too large, or that the real one lacks, and can choose the wrong order."], "caution": "Some of these results are doubtful; see the notes after them.", "values": {"sites": {"La1": {"Vzz_1e21_V_per_m2": 6.65, "asymmetry": 0.0, "Vzz_axis": "along c", "isotope": "139La", "quadrupole_coupling_size_MHz": 33.1, "highest_NQR_line_MHz": 7.1}, "La2": {"Vzz_1e21_V_per_m2": 8.43, "asymmetry": 0.0, "Vzz_axis": "along c", "isotope": "139La", "quadrupole_coupling_size_MHz": 42.0, "highest_NQR_line_MHz": 9.0}, "La3": {"Vzz_1e21_V_per_m2": 9.91, "asymmetry": 0.0, "Vzz_axis": "along c", "isotope": "139La", "quadrupole_coupling_size_MHz": 49.4, "highest_NQR_line_MHz": 10.6}, "La4": {"Vzz_1e21_V_per_m2": 8.26, "asymmetry": 0.17, "Vzz_axis": "at right angles to c", "isotope": "139La", "quadrupole_coupling_size_MHz": 41.2, "highest_NQR_line_MHz": 8.79}, "La5": {"Vzz_1e21_V_per_m2": 10.3, "asymmetry": 0.13, "Vzz_axis": "at right angles to c", "isotope": "139La", "quadrupole_coupling_size_MHz": 51.3, "highest_NQR_line_MHz": 11.0}, "Y": {"Vzz_1e21_V_per_m2": -1.18, "asymmetry": 0.0}, "Mg1": {"Vzz_1e21_V_per_m2": 0.14, "asymmetry": 0.0, "isotope": "25Mg", "quadrupole_coupling_size_MHz": 0.652, "highest_NQR_line_MHz": 0.196}, "Mg2": {"Vzz_1e21_V_per_m2": 0.15, "asymmetry": 0.0, "isotope": "25Mg", "quadrupole_coupling_size_MHz": 0.725, "highest_NQR_line_MHz": 0.218}}}, "structure": {"cell": {"a": 5.196, "c": 20.764}, "sites": [["La", "1a", 0, 0, 0], ["La", "1b", 0, 0, 0.5], ["La", "2g", 0, 0, 0.2554], ["La", "4i", 0, 0.5, 0.1291], ["La", "4i", 0, 0.5, 0.3771], ["Y", "1c", 0.5, 0.5, 0], ["Mg", "1d", 0.5, 0.5, 0.5], ["Mg", "2h", 0.5, 0.5, 0.2544]], "relaxed_in": "r²SCAN", "starting_structure": "a calculated one from the Alexandria database"}, "ground_state": {"method": "r²SCAN", "program": "dft", "energy_above_hull_meV_per_atom": null, "magnetic_order": "antiferromagnetic"}, "notes_on_the_results": {"notes": ["At Y, Mg1 and Mg2, a coarser mesh of k-points may change the gradient by up to a quarter, or by 0.04 × 10²¹ V/m² where it is small.", "The remaining notes are on the crystal's structure and ground state.", "We don't give the energy above the hull, which is in doubt."]}, "run_times": {"this_property": ["r²SCAN single point with electric field gradients (32 atoms, 100 k-points, spin-polarised): 14 min on 16 vCPUs (Intel Xeon).", "r²SCAN single point with electric field gradients on a coarser k-mesh as a check (32 atoms, 49 k-points, spin-polarised): 3.2 min on 16 vCPUs (Intel Xeon).", "Together these used 4.5 vCPU-hours."]}}